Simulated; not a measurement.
{"formula": "Pb2MgTeO6", "space_group": "Fm-3m", "property": "spin–orbit splittings at the band edges", "method": {"name": "r²SCAN with spin–orbit coupling", "program": "dft", "known_error": "In our tests on 11 semiconductors with no atom heavier than tellurium, r²SCAN's split-off energies were typically 5% under the measured ones (in Carrier and Wei, arXiv:cond-mat/0403409), while its gaps are usually too narrow, and its spin splittings have had only one test against measurement (Sakano et al., arXiv:1205.3005)."}, "notes": ["The bands, and so the gap, were made self-consistent with spin–orbit coupling, with no atom moved.", "The crystal has an inversion, which with time reversal keeps every level twofold, so no band's spins are split.", "The remaining notes are on the crystal's structure and ground state.", "The gap in r²SCAN is typically 20 to 30% too narrow, by our tests.", "With spin–orbit coupling a gap in r²SCAN is usually too narrow, so it needn't be nearer the real one than the gap without."], "values": {"r²SCAN_gap_without_the_coupling_eV": 3.36, "r²SCAN_gap_with_the_coupling_eV": 3.19, "valence_top_at": "X", "conduction_bottom_at": "X", "valence_spin_splitting_meV": 0, "valence_spin_splitting_coefficient_α_eV_Å": 0, "conduction_spin_splitting_meV": 0, "conduction_spin_splitting_coefficient_α_eV_Å": 0}, "structure": {"cell": {"a": 7.985}, "sites": [["Pb", "8c", 0.25, 0.25, 0.25], ["Mg", "4a", 0, 0, 0], ["Te", "4b", 0.5, 0.5, 0.5], ["O", "24e", 0.2595, 0, 0]], "relaxed_in": "r²SCAN", "starting_structure": "a measured one from the Crystallography Open Database"}, "ground_state": {"method": "r²SCAN", "program": "dft", "energy_above_hull_meV_per_atom": 6, "magnetic_order": "none"}, "notes_on_the_results": {"notes": ["Without the coupling, neither edge is a threefold level that lies clear of the other bands, so no split-off energy is given."]}, "run_times": {"this_property": ["r²SCAN+SOC single point with band energies (10 atoms, 4×4×4 k-mesh, with a search for the band edges over many further k-points): 7 s on 16 vCPUs (AMD EPYC)."]}}